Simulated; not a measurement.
{"property": "XPS core-level shifts at a defect", "host": "α-Al₂O₃", "formula": "Al2O3", "space_group": "R-3c", "defect": "As on a site of Al", "symbol": "As_Al(+2)", "charge": 2, "series": ["Core-level shifts of the host's atoms around a guest on a site of Al in α-Al₂O₃"], "method": "Every value is calculated by DFT, and not measured, in the plane-wave PAW program VASP 6.6.1. The cell has 190 sites, on a lattice from r²SCAN in our DFT code, with one mean-value k-point, a cutoff of 410 eV and the PAW files Al_GW, As_GW and O. The start is the lowest state of this charge in an earlier search of many sites, shapes and spins, in r²SCAN and HSE06. Its relaxation is in the meta-GGA r²SCAN, as a closed shell. That state's bonds, charges and core levels are used to choose at most three atoms, within 5.5 Å of the defect. On that structure, r²SCAN, the screened hybrid HSE06 and the GGA PBEsol give each one's binding energy as the difference of two total energies (ΔSCF), without and with a whole core hole. Its electron leaves the cell, the valence electrons relax, and the atoms and the other core electrons are held. The hole has no spin, and there is no spin–orbit coupling. Such an energy holds a constant of the PAW file, so only its shift is given, from a reference in the same supercell. Our own code aligns each cell with the perfect one by its far atoms' core levels, and takes out the potential of a charged defect's images, as Kumagai and Oba's point charges (Phys. Rev. B 89, 195205) in the crystal's calculated static permittivity. Bader charges are from critic2, with the smooth valence density summed in the whole density's basins, so they can differ from all-electron ones. The warm-ups start from neutral atoms' density, which in a charged cell draws a harmless warning from VASP's mixer (BRMIX).", "definitions": "A positive shift is to a higher binding energy. It's that between two peaks of one sample, with one Fermi level, in the limit of few defects. A defect that moves the Fermi level also moves all the peaks together, which isn't counted. A charged defect's own potential is counted, with no screening by free carriers or by a nearby defect of the other sign. The initial-state part is from the Kohn–Sham core level in the ground state, and the screening part is the rest, which is negative where the electrons screen the hole better than at the reference. The final state is the one that an SCF with a closed shell reached, and there are no satellites, widths or intensities. Few atoms lie beside a dilute defect, so a shift doesn't show that its peak could be seen. A small v is a vacancy.", "lab_check": "This method missed its lab check, whose mark was a mean miss of 25%. On 36 shifts of a host's atom with one or two known bonds changed, r²SCAN's mean miss was 0.63 eV, or 56% of the measured shifts' mean size (59% in HSE06 and 52% in PBEsol). Of the 34 that were measured at 0.3 eV or more, it gave 33 the right sign and 1 almost no shift, but it gave the smaller shift of Si–H in silicon the wrong sign. All are lines of O, C, Si, Ge or As, so no metal's line was checked, and none was measured at a lone defect in a bulk crystal. They are of the same bond at a surface, at an interface or in a film, where its strain, screening and charge differ. Our shift was too large in 13 of the 14 where our defect was charged (mostly O–H), and too small in 15 of the 22 where it was neutral. On 6 shifts between two forms of a guest, mostly in heavily doped or implanted samples, r²SCAN's mean miss was 2.55 eV (89%), with every sign right. Most of that miss is from two shifts in SiO₂ between forms of opposite charge, which it made about 2.5 times too large.", "known_error": "In our tests in r²SCAN, a cell about twice as large moved 35 shifts at 16 charged defects by a mean 0.02 eV (1.5% of their mean size) and at most 0.08, and 12 shifts at 6 neutral ones by a mean 0.04 eV (6%) and at most 0.15, at a deep defect in silicon. A cutoff of 600 eV with harder PAW files for the light elements moved 20 shifts by a mean 0.01 eV (0.7%). Like atoms' core levels in the perfect cells differ by up to 0.04 eV, and mostly by under 0.01, so a shift of under 0.1 eV means little. Searching 47 defects again, with three times the random moves, found a state that was over 0.1 eV lower at 5 of their 154 stable charges (3%), all in oxides.", "notes": ["As's own line isn't given, as this defect is the reference for As's other forms in this crystal.", "In our tests on a few gas molecules, the frozen core of this PAW file for Al put two Al 2p shifts a mean 0.15 eV (12%) off all-electron ΔSCF's in PySCF."], "lines": [{"line": "O 1s", "atom": "O2", "which": "the O whose bonds the defect changes most, or one of several such, which is on or near a site of its own, 1.8 Å from the nearest part of the defect", "neighbours_in_r²SCAN": "1 As at 1.80 Å and 3 Al at 1.93 to 2.12 Å", "Bader_charge_in_r²SCAN_e": -1.43, "against": "the line of O in the perfect crystal", "shift_eV": {"r²SCAN": 1.7, "HSE06": 1.73, "PBEsol": 1.62}, "agreement_between_methods": "The three methods agree on the sign. They span 0.11 eV, or 7% of their mean size.", "parts_in_r²SCAN_eV": {"initial_state": 2.17, "screening": -0.47}, "alignment_and_images_included_in_r²SCAN_eV": 0.69, "reference_sites_in_r²SCAN": [{"neighbours": "4 Al at 1.86 to 1.97 Å", "Bader_charge_e": -1.67}]}, {"line": "Al 2p", "atom": "Al8", "which": "of the Al at and around the defect, the one with the largest initial-state shift, which is on or near a site of its own, 2.7 Å from the nearest part of the defect", "neighbours_in_r²SCAN": "6 O at 1.81 to 2.06 Å", "Bader_charge_in_r²SCAN_e": 2.5, "against": "the line of Al in the perfect crystal", "shift_eV": {"r²SCAN": 1.1, "HSE06": 1.11, "PBEsol": 1.07}, "agreement_between_methods": "The three methods agree on the sign. They span 0.04 eV, or 4% of their mean size.", "parts_in_r²SCAN_eV": {"initial_state": 1.1, "screening": 0.0}, "alignment_and_images_included_in_r²SCAN_eV": 0.68, "reference_sites_in_r²SCAN": [{"neighbours": "6 O at 1.86 to 1.97 Å", "Bader_charge_e": 2.51}]}], "structure_in_r²SCAN": {"shape": "One As lies on a 6-fold site of Al, with 6 O at 1.80 to 1.89 Å.", "largest_force_eV_per_Å": 0.02, "triplet_above_the_closed_shell_at_this_structure_and_k_point_eV": 5.12, "nearest_and_most_shifted_atoms": {"columns": "atom, x, y and z (Å from the defect's middle), Bader charge (e), and initial-state shift (eV; Al 2p and O 1s) from its own site in the perfect crystal, or for one of the defect's own atoms from its reference", "rows": ["As1 0.000 0.000 0.000 +2.73 –", "O2 1.588 -0.068 0.853 -1.43 +2.17", "O3 -0.855 -1.340 0.852 -1.43 +2.17", "O4 -0.734 1.411 0.852 -1.44 +2.16", "O5 0.734 -1.225 -1.240 -1.48 +2.04", "O6 0.694 1.249 -1.240 -1.48 +2.03", "O7 -1.429 -0.022 -1.240 -1.48 +2.03", "Al8 -0.001 0.001 -2.720 +2.50 +1.10", "Al9 2.450 -1.412 -0.422 +2.51 +0.91", "Al10 -2.449 -1.415 -0.422 +2.51 +0.91", "Al11 -0.003 2.829 -0.422 +2.51 +0.91", "O12 1.660 -2.616 0.899 -1.67 +0.81", "O13 1.436 2.747 0.899 -1.67 +0.80", "O14 -3.097 -0.128 0.900 -1.67 +0.81", "Al15 0.032 -2.779 1.775 +2.51 +0.82", "Al16 2.391 1.419 1.775 +2.51 +0.81"]}, "primitive_cell_Å": ["-4.7596 0.0000 0.0000", "2.3798 -4.1219 0.0000", "-2.3798 1.3740 4.3321"], "supercell_matrix": [[-2, -3, -1], [0, 2, -1], [3, 0, -1]], "nearest_image_Å": 12.7}, "run_times": ["r²SCAN relaxation in VASP, with core levels and a triplet's single point (190 atoms): 783 s on 16 vCPUs (AMD EPYC).", "r²SCAN relaxation of the perfect cell in VASP, with core levels and Bader charges (190 atoms): 284 s on 16 vCPUs (AMD EPYC).", "r²SCAN single point in VASP, and its Bader charges in critic2, 2 runs (190 atoms): 196 to 226 s each on 16 vCPUs (AMD EPYC).", "r²SCAN single points without a core hole and with each, in VASP, from a semilocal warm-up, 3 runs (190 atoms): 305 to 617 s each on 16 vCPUs (AMD EPYC).", "HSE06 single point without a core hole, in VASP, from a semilocal warm-up, 2 runs (190 atoms): 912 to 979 s each on 16 vCPUs (AMD EPYC).", "HSE06 single point with a core hole, in VASP, from a semilocal warm-up, 4 runs (190 atoms): 904 to 1,192 s each on 16 vCPUs (AMD EPYC, Intel Xeon).", "PBEsol single points without a core hole and with each, in VASP, from a semilocal warm-up, 3 runs (190 atoms): 177 to 247 s each on 16 vCPUs (AMD EPYC).", "PBEsol single point without a core hole, in VASP, from a semilocal warm-up (190 atoms): 63 s on 16 vCPUs (Intel Xeon)."]}